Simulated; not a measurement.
{"formula": "CeNiNpO6", "space_group": "P-31c", "property": "refractive index and optical absorption", "method": {"name": "r²SCAN+U by independent particles, moved to HSE06's gap, without excitons, local fields, phonons or spin–orbit coupling", "program": "dft", "known_error": "We have no test on magnets, and in our tests on 54 other crystals with direct gaps over 1.2 eV, it missed the refractive index measured below the gap by 3% on average."}, "notes": ["Spin–orbit coupling, which is left out, splits a partly filled f shell, and may change the gap and this spectrum markedly.", "The onsets share the error of HSE06's gap. We have no test on such magnets, and in our tests on four magnetic dioxides of actinides HSE06 missed the measured gap by 0.3 eV on average.", "The remaining notes are on the crystal's structure and ground state.", "A partly filled 5f shell has several states in r²SCAN, and a calculation can end in one that is up to 0.1 eV per atom above the lowest, with another gap and another ranking of the magnetic orders.", "The ground state's moments on neptunium are the spins alone, without the orbital moments that spin–orbit coupling brings. The real moments on neptunium, and their order, may be quite different, or they may vanish.", "r²SCAN puts the filled 5f levels of neptunium too high and the empty ones too low, so the real gap may be much wider than r²SCAN's, as it was by 1.5 to 2 eV in our tests of three dioxides.", "With spin–orbit coupling a gap in r²SCAN+U is usually too narrow, so it needn't be nearer the real one than the gap without.", "r²SCAN+U can choose the wrong magnetic order, or give one to a crystal that really has none."], "caution": "The crystal's structure or ground state is in some doubt; see the notes after the results.", "values": {"refractive_index_at_long_wavelengths": 2.29, "electronic_permittivity": 5.26, "refractive_index_at_589_nm": 2.41, "refractive_index_at_589_nm_by_polarisation": {"across c": 2.42, "along c": 2.41}, "birefringence_at_long_wavelengths": 0.019, "birefringence_at_589_nm": 0.011, "abbe_number": 13, "onset_of_direct_absorption_at_1_per_μm_eV": 3.16, "onset_above_band_gap_eV": 0.26, "onset_of_direct_absorption_at_10_per_μm_eV": 3.34, "direct_absorption_at_589_nm_per_μm": 0, "efficiency_of_an_ideal_solar_cell_0.5_μm_thick_by_direct_absorption_percent": 2.8}, "structure": {"cell": {"a": 5.266, "c": 10.034}, "sites": [["Ce", "2b", 0, 0, 0], ["Ni", "2c", "1/3", "2/3", 0.25], ["Np", "2d", "2/3", "1/3", 0.25], ["O", "12i", 0.0013, 0.3465, 0.6362]], "relaxed_in": "r²SCAN+U (U = 1 eV on Ce and 2.4 eV on Ni)", "starting_structure": "a calculated one from the Alexandria database"}, "ground_state": {"method": "r²SCAN+U", "program": "dft", "energy_above_hull_meV_per_atom": 51, "magnetic_order": "ferrimagnetic", "kind_of_order_is_decided_in_this_method": false}, "notes_on_the_results": {"notes": ["Every transition is moved up by 1.50 eV, which makes the least direct gap 3.00 eV, as in HSE06. The band gap in HSE06 is 2.90 eV, and without a phonon or the flip of a spin nothing is absorbed between the two.", "The transition across r²SCAN+U's least direct gap, at M, is forbidden or nearly so: its Kane energy 2|p|²/m is under 0.01 eV. No transition at that point up to 3.0 eV higher has a mean Kane energy of 1 eV.", "The polarisations' onsets lie close together: their spread, from where one reaches 1 per μm to where all do, is 0.02 eV.", "Up to 10 eV, the mean ε₂, smoothed by 0.1 eV, has peaks of 4.8 at 4.4 eV, 5.3 at 7.5 eV and 4.1 at 8.4 eV.", "Sunlight (AM1.5G) offers 2.5 mA/cm² above the band gap of 2.90 eV, of which a film 500 nm thick on a mirror, with no reflection at its front, absorbs 1.2 by direct transitions. With only the radiative loss of a perfect absorber with that gap, a film's efficiency would be 2.8%.", "In a magnet one shift for all transitions is crude, and those within an ion's own shell, which colour many such crystals, are missing. With Np, spin–orbit coupling could lower the edge by anything from almost nothing to about 1.2 eV, and no value from this spectrum is corrected for that. If p, d or f levels of Np form a band edge, spin–orbit coupling mixes them, which can brighten a weak or forbidden transition, though not one that parity forbids. r²SCAN+U misplaces the f levels of Ce and Np, so the transitions from or to them are unreliable.", "The remaining notes are on the crystal's structure and ground state.", "The magnetic order is undecided, since the lowest states are too close to rank with confidence."]}, "run_times": {"this_property": ["HSE06 single point with band energies, 2 runs (18 atoms, 32 k-points, bands at 2 k-points, spin-polarised): 2.3 to 2.4 min each on 16 vCPUs (Intel Xeon).", "PBEsol+U single point, 2 runs (18 atoms, 12 k-points, spin-polarised): 20 to 21 s each on 4 vCPUs (Intel Xeon).", "PBEsol+U search for the lowest filling of the orbitals (18 atoms, 12 k-points, spin-polarised, light settings): 48 s on 4 vCPUs (Intel Xeon).", "r²SCAN+U single point with independent-particle optics, 2 runs (18 atoms, 196 k-points, spin-polarised): 56 s (1 k-point for the optics, 84 empty bands) and 21 min (111 empty bands, k·p interpolation between the k-points) on 16 vCPUs (Intel Xeon).", "Together these used 7.1 vCPU-hours."]}}